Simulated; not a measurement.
{"formula": "MgO", "space_group": "Fm-3m", "property": "a dopant's or impurity's charge states, levels and formation energy", "of": {"defect": "interstitial P"}, "series": ["Guests between the atoms in MgO (Fm-3m)", "P between the atoms in different crystals"], "results": {"r²SCAN": {"method": {"name": "r²SCAN supercell at one k-point, searched from several starting structures in PBEsol, corrected for its size, and set against HSE06's band edges, with the energies of the states that are stable or nearly so from a larger supercell of 160 atoms", "program": "VASP 6.6.1 for the supercells and the alignment of the band edges, and our DFT code for the host's permittivities, gap in HSE06 and competing phases, with our own scripts for the search, the relaxations and the size correction", "known_error": "As it's run here, against 10 measured levels of interstitials (all in Si or Ge), this method was 0.08 eV off on average, or 7% of the gap (18% at worst), where guessing mid-gap is 27% off. Any that it didn't find in the gap (2) count as at its edge. That passed our mark. The tests of the method as it's run here weren't blind: the calculation, and our rules for which values count, were refined after results on those cases had been seen, though nothing was fitted to them. Formation energies were checked only for 8 interstitial 3d metals in Si, and were 0.43 eV (16%) from measured ones on average, and mostly too low.", "formation_energies": "They are VASP's, all lowered by 0.08 eV, which is our DFT code's difference from it on single points at a charge of +3, each with its own elements. That is because VASP's PAW files here are lighter. At a charge of +5 the shifted energy still lies about 0.19 eV above our DFT code's."}, "values": {"host_band_gap_in_HSE06_eV": 6.54, "stable_charges": null, "transition_levels": [{"charges": "+5/+3", "above_valence_band_eV": 1.21, "below_conduction_band_eV": 5.32}, {"charges": "+3/+1", "above_valence_band_eV": null, "below_conduction_band_eV": null}, {"charges": "+1/0", "above_valence_band_eV": null, "below_conduction_band_eV": null}, {"charges": "0/-1", "above_valence_band_eV": 4.01, "below_conduction_band_eV": 2.53}, {"charges": "-1/-3", "above_valence_band_eV": 6.03, "below_conduction_band_eV": 0.51}], "formation_energy_with_fermi_level_at_valence_band_top_eV": {"+5": -3.24, "+4": -1.23, "+3": -0.81, "+2": 3.58, "+1": null, "0": 10.26, "-1": 14.27, "-3": 26.33}, "formation_energy_with_fermi_level_in_mid_gap_eV": 9.0, "growth_for_these_energies": {"favours_the_defect": "most", "chemical_potentials_from_elements_at_0_K_eV": {"P": 0.0}, "in_equilibrium_with": ["elemental P"]}, "unpaired_electrons": {"+5": 0, "+3": 0, "+1": 0, "0": 1, "-1": 0, "-3": 0}}, "bader_charges": {"method": "Bader's partition of r²SCAN's density in our DFT code, on VASP's structures and spins, in units of e. They are usually much smaller than formal charges.", "by_the_cell's_charge": {"+5": {"guest": 3.82, "nearest_neighbours": [{"element": "O", "count": 4, "mean_charge": -1.66, "in_the_perfect_crystal": -1.74}]}, "+3": {"guest": 2.26, "nearest_neighbours": [{"element": "O", "count": 3, "mean_charge": -1.68, "in_the_perfect_crystal": -1.74}]}, "0": {"guest": -0.18, "nearest_neighbours": [{"element": "O", "count": 1, "mean_charge": -1.66, "in_the_perfect_crystal": -1.74}]}, "−1": {"guest": -0.84, "nearest_neighbours": [{"element": "O", "count": 1, "mean_charge": -1.7, "in_the_perfect_crystal": -1.74}]}, "−3": {"guest": -2.36, "nearest_neighbours": [{"element": "Mg", "count": 6, "mean_charge": 1.71, "in_the_perfect_crystal": 1.74}]}}}, "second_code": {"method": "Our DFT code repeated the stable states in r²SCAN as single points on VASP's structures and spins, with its own PAW files and its own energies of the elements. It then searched each for a lower electronic state, with the spin free and the atoms held. The structures, the band edges, any change in a larger supercell and any hydrogen-like estimate are taken from the first calculation, so those aren't checked.", "levels_above_valence_band": {"(+5/+3)": {"VASP_eV": 1.21, "dft_eV": 1.31, "difference_as_percent_of_the_gap": 1.5}, "(0/−1)": {"VASP_eV": 4.01, "dft_eV": 4.0, "difference_as_percent_of_the_gap": -0.2}, "(−1/−3)": {"VASP_eV": 6.03, "dft_eV": 5.98, "difference_as_percent_of_the_gap": -0.8}}, "formation_energy_from_the_elements_in_mid_gap": {"VASP_eV": 9.08, "dft_eV": 9.0, "difference_as_percent": -0.9}, "search_by_charge": {"+5": "It found no state more than 0.05 eV lower.", "+3": "It found no state more than 0.05 eV lower.", "0": "It found no state more than 0.05 eV lower.", "−1": "It found no state more than 0.05 eV lower.", "−3": "It found no state more than 0.05 eV lower."}}, "g0w0": {"method": "Our DFT code ran G₀W₀ from r²SCAN, without spin–orbit coupling, on the host's own cell, with a k-mesh of 5×5×5, and on the defect's closed shells, with the supercell's 78 sites and one k-point. A closed shell's quasiparticle gives the level with the atoms held, and our own code corrects that for the cell's size, taking its charge as a point. VASP's energy of the relaxation that follows is added where an electron leaves, and subtracted where one arrives. A level that takes several electrons at once is the mean of its steps. These levels weren't converged in the cell's size or checked against measurements, and a d or f level can depend strongly on the functional from which G₀W₀ starts.", "host's_gap_eV": 8.15, "levels": {"(+5/+3)": {"r²SCAN's_level_as_percent_of_HSE06's_gap": 19, "G₀W₀'s_level_above_its_valence_band_eV": 1.75, "as_percent_of_its_gap": 21, "steps": [{"from_charge": 5, "to_charge": 4, "G₀W₀'s_level_with_the_atoms_held_eV": 5.76, "r²SCAN's_relaxation_energy_eV": 3.13, "change_in_a_larger_supercell_eV": 0.27}, {"from_charge": 3, "to_charge": 4, "G₀W₀'s_level_with_the_atoms_held_eV": -0.42, "r²SCAN's_relaxation_energy_eV": 1.09, "change_in_a_larger_supercell_eV": -0.06}]}, "(0/−1)": {"r²SCAN's_level_as_percent_of_HSE06's_gap": 61, "G₀W₀'s_level_above_its_valence_band_eV": 4.63, "as_percent_of_its_gap": 57, "steps": [{"from_charge": -1, "to_charge": 0, "G₀W₀'s_level_with_the_atoms_held_eV": 3.36, "r²SCAN's_relaxation_energy_eV": 1.22, "change_in_a_larger_supercell_eV": 0.06}]}, "(−1/−3)": {"r²SCAN's_level_as_percent_of_HSE06's_gap": 92, "G₀W₀'s_level_above_its_valence_band_eV": 6.83, "as_percent_of_its_gap": 84, "steps": [{"from_charge": -1, "to_charge": -2, "G₀W₀'s_level_with_the_atoms_held_eV": 9.14, "r²SCAN's_relaxation_energy_eV": 0.63, "change_in_a_larger_supercell_eV": -0.04}, {"from_charge": -3, "to_charge": -2, "G₀W₀'s_level_with_the_atoms_held_eV": 3.87, "r²SCAN's_relaxation_energy_eV": 1.31}]}}}}, "HSE06": {"method": {"name": "HSE06 supercell at one k-point, with the atoms relaxed from where r²SCAN left them after a search in PBEsol, and corrected for its size, with r²SCAN's changes of energy in a larger supercell of 160 atoms", "program": "Our DFT code, after the semilocal runs in VASP 6.6.1, with our own scripts for the search, the relaxations and the size correction", "known_error": "As it's run here, against 9 measured levels of interstitials (all in Si or Ge), this method was 0.13 eV off on average, or 12% of the gap (28% at worst), where guessing mid-gap is 26% off. Any that it didn't find in the gap (2) count as at its edge. That missed our pass mark, since it lacked over a fifth of the levels. It gave no value for 1 more. The tests of the method as it's run here weren't blind: the calculation, and our rules for which values count, were refined after results on those cases had been seen, though nothing was fitted to them."}, "values": {"host_band_gap_eV": 6.54, "stable_charges": null, "transition_levels": [{"charges": "+5/+3", "above_valence_band_eV": 1.36, "below_conduction_band_eV": 5.17}, {"charges": "+3/0", "above_valence_band_eV": null, "below_conduction_band_eV": null}, {"charges": "0/-1", "above_valence_band_eV": 3.85, "below_conduction_band_eV": 2.68}, {"charges": "-1/-3", "above_valence_band_eV": 5.92, "below_conduction_band_eV": 0.62}]}}, "DD-RSH-CAM": {"method": {"name": "DD-RSH-CAM supercell at one k-point, with the atoms relaxed from where r²SCAN left them after a search in PBEsol, and also from where the other hybrid did, and corrected for its size, with r²SCAN's changes of energy in a larger supercell of 160 atoms", "program": "Our DFT code, after the semilocal runs in VASP 6.6.1, with our own scripts for the search, the relaxations and the size correction", "known_error": "As it's run here, against 9 measured levels of interstitials (all in Si or Ge), this method was 0.23 eV off on average, or 20% of the gap (54% at worst), and mostly too high, where guessing mid-gap is 26% off. Any that it didn't find in the gap (2) count as at its edge. That missed our pass mark, since it lacked over a fifth of the levels. It gave no value for 1 more. The tests of the method as it's run here weren't blind: the calculation, and our rules for which values count, were refined after results on those cases had been seen, though nothing was fitted to them."}, "values": {"host_band_gap_eV": 8.53, "stable_charges": null, "transition_levels": [{"charges": "+5/+3", "above_valence_band_eV": 2.94, "below_conduction_band_eV": 5.59}, {"charges": "+3/-1", "above_valence_band_eV": null, "below_conduction_band_eV": null}, {"charges": "-1/-3", "above_valence_band_eV": 7.16, "below_conduction_band_eV": 1.37}]}}}, "agreement": "This defect has no settled list of stable charges in r²SCAN, HSE06 or DD-RSH-CAM, so the functionals aren't compared on those, or on whether it has donor or acceptor levels. Of the levels that can be compared, (+5/+3) differs most: r²SCAN, HSE06 and DD-RSH-CAM put it 19%, 21% and 34% of the way up their gaps, and differ by 15% of the gap. Levels that aren't settled in r²SCAN, HSE06 and DD-RSH-CAM are left out of this comparison, and may differ more. These results aren't independent: the hybrids start from r²SCAN's structures and spins, or from each other's, and try no other charge, and r²SCAN takes HSE06's band edges.", "formation_energy_from_the_elements_in_mid_gap": {"about": "The guest comes from its element at 0 K, and any atom that it replaces returns to its own, so no compound limits their chemical potentials. The Fermi level is in the middle of HSE06's gap, and each method has its own lowest charge there. The elements have r²SCAN's structures and magnetic orders in each method, but for weak moments and moves worth under 0.05 eV, and any change that r²SCAN found in a larger supercell is added in each. Unless it's noted otherwise, the r²SCAN and rev-vdW-DF2 values are VASP's, shifted by our DFT code's difference from it on single points in r²SCAN. The HSE06 value comes from the same code and supercells as its levels, with no dispersion forces. The rev-vdW-DF2 value comes from single points in VASP on r²SCAN's structures and spins, at each charge within 0.5 eV of the lowest in r²SCAN. HSE06's and rev-vdW-DF2's formation energies haven't been checked against measurements.", "r²SCAN": {"program": "VASP, shifted towards our DFT code", "charge": 3, "energy_eV": 9.0}, "HSE06": {"program": "our DFT code", "charge": 3, "energy_eV": 8.76, "by_charge_with_fermi_level_at_valence_band_top_eV": {"+5": -3.78, "+3": -1.05}}, "rev-vdW-DF2": {"program": "VASP, shifted towards our DFT code", "charge": 3, "energy_eV": 9.15}, "agreement": {"on_the_sign": "they agree", "spread_eV": 0.39, "spread_as_percent_of_the_mean_size": 4}}, "explaining_quantities": {"about": "These are for the first supercell, and the charges that came out stable, except those whose energy is only an estimate. Each functional relaxes from the last one's structure, and stops once it's predicted to gain under 8 meV more (16 in r²SCAN, after its first step), so distances may be a few hundredths of an Å off its own minimum, or still the last one's. One k-point can split bonds that should be equal, by as much as 6% for a soft centre in a narrow gap, and so a splitting of that size doesn't show a real distortion. A guest's move off its site may be false too. Orbitals are Kohn–Sham ones at the supercell's one k-point, which misses the band edges, and count from that functional's own valence-band top with no correction for the cell's charge, so they aren't transition levels. The nearest atoms needn't all be bonded.", "host_band_edges_on_r²SCAN's_structure_with_the_mean_potentials_aligned": {"r²SCAN": {"valence_band_top_eV": 0.0, "conduction_band_bottom_eV": 5.66}, "HSE06": {"valence_band_top_eV": -0.84, "conduction_band_bottom_eV": 5.7}}, "host_static_permittivity_in_r²SCAN_principal_values": [9.8, 9.8, 9.8], "r²SCAN": {"moments_and_shares": "within VASP's atomic spheres", "by_charge": {"+5": {"is_settled": false, "nearest_atoms_Å": {"O": [1.53, 1.53, 1.53, 1.53]}, "largest_move_of_a_host_atom_Å": 0.57, "the_cell's_moment_μB": 0, "highest_filled_orbital": {"eV": -0.49, "percent_on_the_guest": 0}, "lowest_empty_orbital": {"eV": 5.05, "percent_on_the_guest": 6}}, "+3": {"is_settled": false, "nearest_atoms_Å": {"O": [1.62, 1.62, 1.62], "Mg": [2.19]}, "largest_move_of_a_host_atom_Å": 1.39, "the_cell's_moment_μB": 0, "highest_filled_orbital": {"eV": 0.61, "percent_on_the_guest": 29}, "lowest_empty_orbital": {"eV": 6.02, "percent_on_the_guest": 7}}, "0": {"is_settled": false, "nearest_atoms_Å": {"O": [1.56], "Mg": [2.2, 2.25, 2.27]}, "largest_move_of_a_host_atom_Å": 1.19, "the_cell's_moment_μB": 1, "moment_on_the_guest_μB": 0.3, "highest_filled_orbital": {"eV": 2.36, "percent_on_the_guest": 42}, "lowest_empty_orbital": {"eV": 3.36, "percent_on_the_guest": 44}}, "-1": {"is_settled": false, "nearest_atoms_Å": {"O": [1.63], "Mg": [2.23, 2.23, 2.23]}, "largest_move_of_a_host_atom_Å": 1.39, "the_cell's_moment_μB": 0, "highest_filled_orbital": {"eV": 2.7, "percent_on_the_guest": 39}, "lowest_empty_orbital": {"eV": 6.21, "percent_on_the_guest": 12}}, "-3": {"is_settled": false, "nearest_atoms_Å": {"Mg": [2.27, 2.27, 2.27, 2.28, 2.31, 2.33]}, "largest_move_of_a_host_atom_Å": 3.47, "the_cell's_moment_μB": 0, "highest_filled_orbital": {"eV": 2.44, "percent_on_the_guest": 25}, "lowest_empty_orbital": {"eV": 6.65, "percent_on_the_guest": 1}}}}, "HSE06": {"moments_and_shares": "Hirshfeld's and Voronoi's, in our DFT code", "by_charge": {"+5": {"is_settled": false, "nearest_atoms_Å": {"O": [1.53, 1.53, 1.53, 1.53]}, "largest_move_of_a_host_atom_Å": 0.58, "the_cell's_moment_μB": 0, "highest_filled_orbital": {"eV": -0.49, "percent_on_the_guest": 0}, "lowest_empty_orbital": {"eV": 6.16, "percent_on_the_guest": 5}}, "+3": {"is_settled": false, "nearest_atoms_Å": {"O": [1.61, 1.61, 1.61], "Mg": [2.19]}, "largest_move_of_a_host_atom_Å": 1.39, "the_cell's_moment_μB": 0, "highest_filled_orbital": {"eV": 0.88, "percent_on_the_guest": 33}, "lowest_empty_orbital": {"eV": 7.0, "percent_on_the_guest": 4}}, "0": {"is_settled": false, "nearest_atoms_Å": {"O": [1.57], "Mg": [2.19, 2.24, 2.26]}, "largest_move_of_a_host_atom_Å": 1.16, "the_cell's_moment_μB": 1, "moment_on_the_guest_μB": 0.47, "highest_filled_orbital": {"eV": 2.55, "percent_on_the_guest": 45}, "lowest_empty_orbital": {"eV": 4.38, "percent_on_the_guest": 46}}, "-1": {"is_settled": false, "nearest_atoms_Å": {"O": [1.64], "Mg": [2.22, 2.23, 2.23]}, "largest_move_of_a_host_atom_Å": 1.37, "the_cell's_moment_μB": 0, "highest_filled_orbital": {"eV": 2.92, "percent_on_the_guest": 43}, "lowest_empty_orbital": {"eV": 7.2, "percent_on_the_guest": 13}}, "-3": {"is_settled": false, "nearest_atoms_Å": {"Mg": [2.27, 2.27, 2.27, 2.28, 2.31, 2.33]}, "largest_move_of_a_host_atom_Å": 3.47, "the_cell's_moment_μB": 0, "highest_filled_orbital": {"eV": 2.65, "percent_on_the_guest": 46}, "lowest_empty_orbital": {"eV": 7.54, "percent_on_the_guest": 1}}}}, "DD-RSH-CAM": {"moments_and_shares": "Hirshfeld's and Voronoi's, in our DFT code", "by_charge": {"+5": {"is_settled": false, "nearest_atoms_Å": {"O": [1.51, 1.51, 1.51, 1.51]}, "largest_move_of_a_host_atom_Å": 0.58, "the_cell's_moment_μB": 0, "highest_filled_orbital": {"eV": -0.5, "percent_on_the_guest": 0}, "lowest_empty_orbital": {"eV": 8.34, "percent_on_the_guest": 3}}, "+3": {"is_settled": false, "nearest_atoms_Å": {"O": [1.59, 1.59, 1.59], "Mg": [2.19]}, "largest_move_of_a_host_atom_Å": 1.37, "the_cell's_moment_μB": 0, "highest_filled_orbital": {"eV": 1.15, "percent_on_the_guest": 35}, "lowest_empty_orbital": {"eV": 9.07, "percent_on_the_guest": 3}}, "-1": {"is_settled": false, "nearest_atoms_Å": {"O": [1.62], "Mg": [2.23, 2.24, 2.24]}, "largest_move_of_a_host_atom_Å": 1.36, "the_cell's_moment_μB": 0, "highest_filled_orbital": {"eV": 3.33, "percent_on_the_guest": 45}, "lowest_empty_orbital": {"eV": 9.27, "percent_on_the_guest": 10}}, "-3": {"is_settled": false, "nearest_atoms_Å": {"Mg": [2.28, 2.28, 2.29, 2.29, 2.33, 2.35]}, "largest_move_of_a_host_atom_Å": 3.47, "the_cell's_moment_μB": 0, "highest_filled_orbital": {"eV": 3.04, "percent_on_the_guest": 50}, "lowest_empty_orbital": {"eV": 9.59, "percent_on_the_guest": 1}}}}}, "structure": {"host": {"relaxed_in": "r²SCAN", "relaxed_by": "our DFT code", "cell": {"a": 4.204}, "sites": [["Mg", "4a", 0, 0, 0], ["O", "4b", 0.5, 0.5, 0.5]], "starting_structure": "a measured one from the Crystallography Open Database"}, "defect_in_r²SCAN": {"supercell_vectors_Å": [[-6.306, 4.204, 6.306], [-6.306, -6.306, 4.204], [6.306, 4.204, 6.306]], "the_16_nearest_atoms_from_the_guest_by_charge_Å": {"+5, not settled": [["O", 0.89, 0.87, -0.89], ["O", -0.88, -0.89, -0.87], ["O", 0.89, -0.87, 0.89], ["O", -0.89, 0.89, 0.87], ["Mg", -1.39, -1.38, 1.37], ["Mg", 1.39, 1.37, 1.38], ["Mg", -1.39, 1.38, -1.37], ["Mg", 1.4, -1.37, -1.38], ["O", -1.05, 1.03, -3.19], ["O", -1.05, -1.03, 3.2], ["O", 1.06, -3.19, -1.03], ["O", 1.06, 3.2, 1.03], ["O", -1.05, -3.21, 1.05], ["O", 1.05, -1.05, -3.21], ["O", 1.05, 1.05, 3.21], ["O", -1.05, 3.21, -1.05]], "+3, not settled": [["O", -0.26, 1.58, 0.25], ["O", -0.25, -0.26, -1.58], ["O", 1.58, -0.25, 0.26], ["Mg", -1.27, -1.26, 1.26], ["Mg", -0.46, 1.82, -1.82], ["Mg", 1.83, -0.44, -1.82], ["Mg", 1.83, 1.83, 0.43], ["O", -0.47, -0.45, 2.75], ["O", -2.76, -0.46, 0.46], ["O", -0.47, -2.77, 0.46], ["O", 1.7, 1.7, -1.69], ["Mg", -0.47, 1.62, 2.65], ["Mg", 1.62, -0.45, 2.65], ["Mg", -0.47, -2.66, -1.61], ["Mg", 1.61, -2.67, 0.46], ["Mg", -2.68, 1.61, 0.44]], "0, not settled": [["O", 0.89, 1.02, 0.78], ["Mg", 0.32, -2.17, 0.23], ["Mg", -2.22, 0.36, 0.12], ["Mg", 0.18, 0.31, -2.24], ["Mg", 0.24, 0.29, 2.47], ["Mg", 2.53, 0.24, 0.16], ["Mg", 0.13, 2.59, 0.09], ["O", -1.96, -1.87, 0.14], ["O", 0.2, -1.89, -2.02], ["O", -2.0, 0.28, -2.06], ["O", -1.91, 0.3, 2.26], ["O", 0.24, -1.87, 2.32], ["O", 2.31, 0.28, -1.95], ["O", 2.38, -1.9, 0.18], ["O", -1.95, 2.43, 0.15], ["O", 0.21, 2.4, -1.98]], "-1, not settled": [["O", 0.95, 0.96, 0.92], ["Mg", 0.19, -2.21, 0.19], ["Mg", 0.18, 0.17, -2.22], ["Mg", -2.22, 0.19, 0.18], ["Mg", 0.1, 0.13, 2.42], ["Mg", 0.08, 2.42, 0.06], ["Mg", 2.43, 0.1, 0.08], ["O", -2.05, -2.04, 0.12], ["O", 0.14, -2.05, -2.05], ["O", -2.05, 0.13, -2.06], ["O", 0.16, -2.02, 2.32], ["O", -2.03, 2.32, 0.14], ["O", 0.16, 2.31, -2.04], ["O", -2.04, 0.17, 2.32], ["O", 2.32, 0.15, -2.03], ["O", 2.32, -2.04, 0.16]], "-3, not settled": [["Mg", -0.11, -0.07, 2.26], ["Mg", -0.04, -0.1, -2.27], ["Mg", 2.27, -0.08, -0.1], ["Mg", -2.27, -0.1, -0.03], ["Mg", -0.06, -2.3, -0.07], ["Mg", -0.26, 2.31, -0.23], ["O", 2.14, -0.09, 2.15], ["O", -2.15, -0.1, -2.15], ["O", 2.08, -2.28, -0.07], ["O", -0.07, 2.09, -2.27], ["O", -0.3, 1.85, 2.46], ["O", -2.29, 2.09, -0.07], ["O", -0.06, -2.26, 2.13], ["O", 2.5, 1.83, -0.3], ["O", 2.12, -0.15, -2.28], ["O", -2.28, -0.15, 2.14]]}}}, "notes": {"on all the methods": ["Charges from +5 to −3 were calculated, in a supercell of 78 atoms whose images lie 9.9 Å apart. There, at one mean-value k-point, away from Γ, VASP relaxed 89 defect structures with PBEsol, and then, with r²SCAN, the best at each charge that the defect held. A relaxation stops, often at its first step in the second functional, once it is predicted to gain under 4 meV more in the first or 8 meV in the second (16 after its first step), and that gain is counted. One that runs out of steps may have up to 50 meV left. The size correction (after Kumagai and Oba) uses a static permittivity of 9.8. Of the structures in PBEsol, 48 began from random places, at charges of +5, +3, +1, 0, −1 and −3. Where PBEsol left other forms near the best there, the lowest few were relaxed in r²SCAN too. Last, 15 in PBEsol began from the best structure of a nearby charge. That stage found no clearly lower state that is counted.", "Only its likeliest places and some random ones were calculated, so a lower one may have been missed.", "A guest that takes a host atom's site, and leaves that atom between the others, can count as this defect too, but the search often misses such forms. The values aren't compared with those of the two as separate defects, which may cost less.", "At a charge of −3 it has in effect taken one O's site in the first supercell, so the atom without a site is the host's.", "Only the nearest neighbours are listed, so longer bonds may be left out.", "Every value leaves out spin–orbit coupling, which in r²SCAN hardly changes the host's gap.", "The host was relaxed with its symmetry kept. On a coarser k-mesh that both codes took, VASP's gap with the supercell's PAW files differs from our DFT code's in HSE06 by −0.033 eV (−0.5%), and in DD-RSH-CAM by −0.105 eV (−1.2%). The conduction-band bottom is set by our DFT code's gap, so depths below it from VASP's cells would change by as much against VASP's own.", "DD-RSH-CAM's share of exact exchange comes from the electronic permittivity in r²SCAN, and wasn't made self-consistent. Fitted to the screening in the random-phase approximation on r²SCAN's bands, its inverse range is 1.47 Å⁻¹.", "The search can still miss a lower structure. In 91 settled defects of a random sample, twelve further random starting structures at each charge that they held lowered the least energy at some Fermi level by over 0.1 eV in 11, in r²SCAN's first supercell. The median of those falls was 0.4 eV (17% of the gap), and the largest 1.9 eV. Counting unstable charges too, 27 of 424 states fell by over 0.1 eV. This record's values include no such further random structures.", "To scale any error here, 0.1 eV is 1.5% of this crystal's gap in HSE06. The tests and other runs of ours that the methods' notes cite mostly used earlier builds of the programs."], "on r²SCAN": ["Aligned by the mean electrostatic potential, HSE06's valence-band top lies 0.84 eV below r²SCAN's, and its conduction-band bottom 0.04 eV above r²SCAN's, whose gap is 5.66 eV with the supercell's settings. Unless it is said below, a deep level stays put while those edges move, so its depth changes by that edge's shift.", "With r²SCAN, VASP also relaxed the states that are stable or nearly so in a larger supercell, of 160 atoms whose images lie 12.6 Å apart, and corrected them likewise. That changed their energies by −0.32 eV at +5, −0.05 eV at +4, −0.11 eV at +3, −0.07 eV at +2, −0.12 eV at +1, −0.14 eV at 0, −0.08 eV at −1, −0.12 eV at −2 and −0.12 eV at −3. The results include those changes, while the structures and the relaxation that follows a capture are the first cell's. Any other charge takes the change of the nearest one that was repeated. Counting from the valence-band top, the first cell alone gave (+5/+3) at 1.11 eV; (+3/0) at 3.70 eV; (0/−1) at 3.96 eV; (−1/−3) at 6.04 eV. Not all of that is settled. A still larger cell might move (+5/+3) and the formation energy by up to as much again, either way.", "The level (+5/+3) takes more than one electron at once (negative U), and there the charge +4 lies 0.80 eV higher. The level (−1/−3) takes more than one electron at once (negative U), and there the charge −2 lies 1.30 eV higher.", "At a charge of −3, it has 6 Mg at 2.27 to 2.33 Å, and one O atom has moved 3.5 Å away from it. At a charge of −1, it has 1 O at 1.63 Å, and one O atom has moved 1.4 Å away from it. At a charge of 0, with one unpaired electron and 64% of the atoms' spin on one P and one O, it has 1 O at 1.56 Å, and one O atom has moved 1.2 Å away from it. At a charge of +3, it has 3 O at 1.62 Å, and one Mg atom has moved 1.4 Å away from it. At a charge of +5, it has 4 O at 1.53 Å.", "At a charge of +1 it or the atoms near it can rearrange, but the best such structure that was found misses being stable by 0.46 eV where it comes nearest: it has 3 O at 1.84 to 1.94 Å and 2 Mg at 2.17 to 2.24 Å, and one Mg atom has moved 1.0 Å away from it.", "The following capture's numbers are only for information, and aren't settled, since the energy of one of its two charges isn't. At a charge of +1 the defect can capture an electron from the conduction-band bottom, which frees 3.31 eV. The atoms then move, by 9.0 amu^½ Å in mass-weighted distance, and give 3.14 eV to phonons, so the emission peaks at 0.17 eV. Of that relaxation, 0.51 eV is the correction for the cell's size, mostly for the ions' polarisation beyond it. The motion and its forces are only those within the cell. Any error in HSE06's gap passes into these energies. So this capture's relaxation probably includes a step from one well to another, which one pair of parabolas doesn't describe, and no phonon energy, Huang–Rhys factor, barrier or width is given. This capture is at the level (+1/0), 3.23 eV above the valence-band top and 3.31 eV below the conduction-band bottom. That isn't among the levels above, since the state at a charge of +1 misses being stable by 0.46 eV where it comes nearest. In that state, it has 3 O at 1.84 to 1.94 Å and 2 Mg at 2.17 to 2.24 Å, and one Mg atom has moved 1.0 Å away from it.", "At a charge of +5 the correction for the cell's size is 7.1 eV. It takes the charge as a point, and hasn't been tested here at so high a charge, so what rests on that state is less sure than usual.", "The closed shell at a charge of +1 came out unstable beside a stable open one, from whose structure it may not have been started. So a lower form or spin of it may have been missed, and its energy and levels aren't settled.", "These numbers aren't settled, and are only for information. The charges that came out stable are +5, +3, 0, −1 and −3. With the Fermi level at the valence-band top, the formation energy came out at 7.03 eV at a charge of +1. Counted from the valence-band top, the runs put the level (+3/0) at 3.69 eV.", "With the Fermi level at the valence-band top, the formation energy is 21.60 eV at a charge of −2. By these runs that charge is never stable.", "With the Fermi level less than 0.65 eV above the valence-band top its energy is below zero, so it would form until it had pushed the Fermi level back.", "The size correction reaches 7.1 eV in the first supercell, so the energy at a charge of +5, +4 and +3 is less sure. HSE06 often makes so wide a gap too narrow, by a few tenths of an eV or, in the widest, by over 2 eV, so levels may lie further from one edge or both than is given, and one just inside the true gap may be missed. The edges' error also passes into the formation energies of charged states, and of those with a shallow or localised carrier.", "The chemical potentials rest on energies at 0 K in r²SCAN, by our DFT code, of the elements, the host and any competing phases, each relaxed within its symmetry and searched for lower magnetic states in small cells. Those phases were picked from lists of known and predicted crystals by earlier calculations and learned potentials' estimates, so one may have been missed. Unmeasured cells that seem to be only the host with a little of the guest weren't counted."], "on HSE06": ["Our DFT code then relaxed the perfect cell and nine of the defect's structures in HSE06, on the same lattice. The perfect cell's atoms hardly moved. The valence-band top is the perfect cell's highest level, moved by HSE06's step from its k-point to the true top, and the gap of 6.5 eV is HSE06's by our DFT code.", "The study in r²SCAN has these doubts. The closed shell at a charge of +1 came out unstable beside a stable open one, from whose structure it may not have been started. So a lower form or spin of it may have been missed, and its energy and levels aren't settled. The hybrid started only from its structures, so a level beside a charge of +1 isn't settled here either.", "At each structure's end our DFT code searched for a lower electronic state, with the net spin free. The atoms were held in that search, so it can miss a state that is lower only once they have moved. For the states that count it found none more than 0.03 eV lower.", "With r²SCAN, VASP also relaxed the states that are stable or nearly so in a larger supercell, of 160 atoms whose images lie 12.6 Å apart, and corrected them likewise. That changed their energies by −0.32 eV at +5, −0.05 eV at +4, −0.11 eV at +3, −0.07 eV at +2, −0.12 eV at +1, −0.14 eV at 0, −0.08 eV at −1, −0.12 eV at −2 and −0.12 eV at −3. HSE06 wasn't run in that cell, and its energies at those charges are given the same changes. A still larger cell might move a level by up to as much again, either way. Any other charge takes the change of the nearest one that was repeated.", "As the Fermi level rises through the gap, the defect's charge seems to go from +5 to +3, then 0, then −1, then −3. (+5/+3) lies 1.36 eV above the valence-band top and 5.17 eV below the conduction-band bottom. It takes more than one electron at once (negative U), and there the charge +4 lies 1.13 eV higher. (+3/0) isn't settled, and came out 3.76 eV above the valence-band top and 2.78 eV below the conduction-band bottom. It takes more than one electron at once (negative U), and there the charge +2 lies 0.89 eV higher and +1 lies 0.41 eV higher. (0/−1) lies 3.85 eV above the valence-band top and 2.68 eV below the conduction-band bottom. (−1/−3) lies 5.92 eV above the valence-band top and 0.62 eV below the conduction-band bottom. It takes more than one electron at once (negative U), and there the charge −2 lies 1.35 eV higher.", "Counting from the valence-band top, the study from r²SCAN's energies, in the same gap, has (+5/+3) at 1.21 eV; (+3/0) at 3.69 eV; (0/−1) at 4.01 eV; (−1/−3) at 6.03 eV. Not all of that study's levels are settled.", "At a charge of −3, it has 6 Mg at 2.27 to 2.33 Å, and one O atom has moved 3.5 Å away from it. At a charge of −1, it has 1 O at 1.64 Å, and one O atom has moved 1.4 Å away from it. At a charge of 0, with one unpaired electron and 48% of the atoms' spin on one P, it has 1 O at 1.57 Å, and one O atom has moved 1.2 Å away from it. At a charge of +3, it has 3 O at 1.61 Å, and one Mg atom has moved 1.4 Å away from it. At a charge of +5, it has 4 O at 1.53 Å.", "At a charge of +1 it can rearrange, but the best such structure that was found misses being stable by 0.41 eV where it comes nearest: it has 3 O at 1.84 to 1.92 Å and 1 Mg at 2.19 Å, and one Mg atom has moved 1.0 Å away from it.", "The defect's own relaxation in HSE06 gained 0.00 eV at +5, 0.01 eV at +4, 0.01 eV at +3, 0.01 eV at +2, 0.04 eV at +1, 0.01 eV at 0, 0.01 eV at −1, 0.01 eV at −2 and 0.01 eV at −3.", "The following capture's numbers are only for information, and aren't settled, since one of its two states isn't counted as stable. At a charge of 0 the defect can capture a hole from the valence-band top, which frees 3.35 eV. Its luminescence isn't settled, since in one parabola the forces would account for under half of the relaxation within the cell (as where a bond forms or breaks, or more rarely where one k-point sets the two states' unlike orientations apart in energy), so these numbers are only for information. The atoms then move, by 9.0 amu^½ Å in mass-weighted distance, and give 1.99 eV to phonons, so the emission peaks at 1.36 eV. Of that relaxation, 0.54 eV is the correction for the cell's size, mostly for the ions' polarisation beyond it. The motion and its forces are only those within the cell. By the forces that set off that motion, the phonons' mean energy is 47 meV, and so the Huang–Rhys factor is 43. That makes the band 0.72 eV wide at half its height in the cold, and 0.85 eV at 300 K. The two states' parabolas cross 0.23 eV up, which is the classical barrier to capture without light. Any error in HSE06's gap passes into these energies. This capture is at the level (+1/0), 3.35 eV above the valence-band top and 3.19 eV below the conduction-band bottom. That isn't among the levels above, since the state at a charge of +1 misses being stable by 0.41 eV where it comes nearest. In that state, it has 3 O at 1.84 to 1.92 Å and 1 Mg at 2.19 Å, and one Mg atom has moved 1.0 Å away from it.", "At a charge of +5 the correction for the cell's size is 5.5 eV. It takes the charge as a point, and hasn't been tested here at so high a charge, so what rests on that state is less sure than usual.", "HSE06 often makes so wide a gap too narrow, by a few tenths of an eV or, in the widest, by over 2 eV, so levels may lie further from one edge or both than is given, and one just inside the true gap may be missed."], "on DD-RSH-CAM": ["Our DFT code then relaxed the perfect cell and ten of the defect's structures in DD-RSH-CAM, on the same lattice. The perfect cell's atoms hardly moved. The valence-band top is the perfect cell's highest level, moved by DD-RSH-CAM's step from its k-point to the true top, and the gap of 8.5 eV is DD-RSH-CAM's by our DFT code. DD-RSH-CAM's share of exact exchange falls from 100% at short range to 33% at long range, which is the inverse of the crystal's electronic permittivity, and is half way between at 0.3 Å.", "The study in r²SCAN has these doubts. The closed shell at a charge of +1 came out unstable beside a stable open one, from whose structure it may not have been started. So a lower form or spin of it may have been missed, and its energy and levels aren't settled. The hybrid started only from its structures and what those became in the other hybrid, so a level beside a charge of +1 isn't settled here either.", "At each structure's end our DFT code searched for a lower electronic state, with the net spin free. The atoms were held in that search, so it can miss a state that is lower only once they have moved. For the states that count it found none more than 0.03 eV lower.", "At a charge of +1 the defect was also relaxed from the structure and spin that it has in HSE06, which gave no clearly lower state that it holds tightly.", "With r²SCAN, VASP also relaxed the states that are stable or nearly so in a larger supercell, of 160 atoms whose images lie 12.6 Å apart, and corrected them likewise. That changed their energies by −0.32 eV at +5, −0.05 eV at +4, −0.11 eV at +3, −0.07 eV at +2, −0.12 eV at +1, −0.14 eV at 0, −0.08 eV at −1, −0.12 eV at −2 and −0.12 eV at −3. DD-RSH-CAM wasn't run in that cell, and its energies at those charges are given the same changes. A still larger cell might move a level by up to as much again, either way. Any other charge takes the change of the nearest one that was repeated.", "As the Fermi level rises through the gap, the defect's charge seems to go from +5 to +3, then −1, then −3. (+5/+3) lies 2.94 eV above the valence-band top and 5.59 eV below the conduction-band bottom. It takes more than one electron at once (negative U), and there the charge +4 lies 1.34 eV higher. (+3/−1) isn't settled, and came out 5.23 eV above the valence-band top and 3.30 eV below the conduction-band bottom. It takes more than one electron at once (negative U), and there the charge +2 lies 1.08 eV higher, +1 lies 0.52 eV higher and 0 lies 0.06 eV higher. (−1/−3) lies 7.16 eV above the valence-band top and 1.37 eV below the conduction-band bottom. It takes more than one electron at once (negative U), and there the charge −2 lies 1.53 eV higher.", "Counting from the valence-band top, the study from r²SCAN's energies, in HSE06's gap of 6.5 eV, has (+5/+3) at 1.21 eV; (+3/0) at 3.69 eV; (0/−1) at 4.01 eV; (−1/−3) at 6.03 eV. That puts (+5/+3) 5.32 eV, (+3/0) 2.85 eV, (0/−1) 2.53 eV and (−1/−3) 0.51 eV below HSE06's conduction-band bottom. Not all of that study's levels are settled.", "At a charge of −3, it has 6 Mg at 2.28 to 2.35 Å, and one O atom has moved 3.5 Å away from it. At a charge of −1, it has 1 O at 1.62 Å, and one O atom has moved 1.4 Å away from it. At a charge of +3, it has 3 O at 1.59 Å, and one Mg atom has moved 1.4 Å away from it. At a charge of +5, it has 4 O at 1.51 Å.", "At a charge of +1 it can rearrange, but the best such structure that was found misses being stable by 0.52 eV where it comes nearest: it has 2 O at 1.63 to 1.76 Å, and one Mg atom has moved 1.0 Å away from it.", "The defect's own relaxation in DD-RSH-CAM gained 0.07 eV at +5, 0.08 eV at +4, 0.08 eV at +3, 0.25 eV at +2, 0.27 eV at +1, 0.03 eV at 0, 0.01 eV at −1, 0.03 eV at −2 and 0.03 eV at −3.", "The following capture's numbers are only for information, and aren't settled, since one of its two states isn't counted as stable. At a charge of −1 the defect can capture a hole from the valence-band top, which frees 5.17 eV. The atoms then move, by 2.0 amu^½ Å in mass-weighted distance, and give 1.37 eV to phonons, so the emission peaks at 3.80 eV. Of that relaxation, 0.51 eV is the correction for the cell's size, mostly for the ions' polarisation beyond it. The motion and its forces are only those within the cell. By the forces that set off that motion, the phonons' mean energy is 76 meV, and so the Huang–Rhys factor is 18. That makes the band 0.76 eV wide at half its height in the cold, and 0.80 eV at 300 K. The two states' parabolas cross 2.6 eV up, which is the classical barrier to capture without light. Any error in DD-RSH-CAM's gap passes into these energies. This capture is at the level (0/−1), 5.17 eV above the valence-band top and 3.36 eV below the conduction-band bottom. That isn't among the levels above, since the state at a charge of 0 misses being stable by 0.06 eV where it comes nearest. In that state, with one unpaired electron and 49% of the atoms' spin on one P, it has 1 O at 1.55 Å, and one O atom has moved 1.1 Å away from it.", "At a charge of +5 the correction for the cell's size is 5.4 eV. It takes the charge as a point, and hasn't been tested here at so high a charge, so what rests on that state is less sure than usual.", "In our tests on oxides of Zn, Cd or main-group metals, DD-RSH-CAM's gap was usually wider than the measured one, in nine of them by 0.7 eV on average. So this gap may be too wide, and levels may lie nearer one edge or both than is given."]}, "run_times": ["HSE06 single point, with a search for lower states, in our DFT code, 2 runs (78 to 79 atoms): 170 to 215 s each on 8 vCPUs (AMD EPYC, Intel Xeon).", "HSE06 relaxation, with a search for lower states, in our DFT code, 11 runs (78 to 79 atoms): 87 to 2,983 s each on 8 vCPUs (AMD EPYC, Intel Xeon).", "HSE06 band edges of the host in our DFT code (2 atoms): 5 s on 16 vCPUs (AMD EPYC).", "DD-RSH-CAM single point, with a search for lower states, in our DFT code, 2 runs (78 to 79 atoms): 275 to 1,339 s each on 8 vCPUs (AMD EPYC).", "DD-RSH-CAM relaxation, with a search for lower states, in our DFT code, 11 runs (78 to 79 atoms): 150 to 4,466 s each on 8 vCPUs (AMD EPYC, Intel Xeon).", "DD-RSH-CAM band edges of the host in our DFT code (2 atoms): 6 s on 16 vCPUs (AMD EPYC).", "HSE06 single point of a reference in our DFT code (4 atoms): 20 s on 8 vCPUs (AMD EPYC).", "r²SCAN single point, with a search for lower states, in our DFT code, 6 runs (78 to 79 atoms): 31 to 165 s each on 8 vCPUs (AMD EPYC, Intel Xeon).", "r²SCAN single point of a reference in our DFT code (4 atoms): 3 s on 8 vCPUs (AMD EPYC).", "G₀W₀ of the host in our DFT code (2 atoms): 4 s on 32 vCPUs (AMD EPYC).", "G₀W₀ of a doped supercell in our DFT code, 5 runs (79 atoms): 115 to 348 s each on 16 vCPUs (AMD EPYC, Intel Xeon)."]}